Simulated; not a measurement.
{"film": "Ru", "face": "Ru(10-11)", "precursor": "Ru(acac)2(CO)2", "co_reactants": ["Si2H6"], "abbreviations": {"Hacac": "acetylacetone (enol), C5H8O2", "acac": "acetylacetonate, C5H7O2"}, "about": "A calculated cycle of thermal atomic layer deposition (ALD), in growth on one face of the film itself, so it says nothing of nucleation on another material. Its values are calculated, and use a measurement only where they say so. The precursor and the process may never have been tried, and volatility wasn't calculated. * marks an adsorbed species, (g) a gas and (s) a solid. Formulas show which atoms are joined, and no multiple bonds.", "caveat": "In rev-vdW-DF2's tests of this slab with Cl, CO and an adatom, a finer k-mesh than the energies' moved an energy of adsorption by up to 0.02 eV (1.0%), a wider cell (where the site was the same) by 0.008 eV (0.4%), and more held layers by 0.09 eV (4.8%), where the percentages are of those energies' mean size.", "series": ["Thermal ALD on Ru(10-11) with Si2H6, in which the metal's precursor changes", "Thermal ALD on Ru(10-11) from Ru(acac)2(CO)2, in which the co-reactant changes", "Thermal ALD from Ru(acac)2(CO)2 and Si2H6, in which the film or its face changes"], "conditions": "Ru(acac)2(CO)2 at 10 Pa for 2 s, then Si2H6 at 100 Pa for 10 s, each followed by 5 s in vacuum.", "method": {"slab": "The slab was cut from the crystal at rev-vdW-DF2's lattice (a = 2.711, c = 4.276 Å), and is 6.5 Å thick, with its lowest 50% of atoms held. In rev-vdW-DF2 its surface energy is 10% above that of the lowest face that was tried, (0001).", "dft": "Plane-wave PAW DFT in our DFT code. Each adsorbed fragment and each step was calculated alone on a slab about 11 to 14 Å wide. Learned potentials proposed poses and paths, and rev-vdW-DF2 gave the structures and the adsorbates' harmonic vibrations. r²SCAN+rVV10, optB88-vdW and RPBE are single points on those. optB88-vdW is close kin to rev-vdW-DF2, so their agreement shows little. RPBE has no dispersion, and can leave a molecule unbound on those structures, which acts as a false barrier to its landing, so its kinetics means little for bulky precursors.", "network": "The steps were listed by rule: the loss of each ligand, the scissions of small fragments, chosen transfers of H and of ligands, and the ways to volatile products. A step outside that list may be faster. A metal complex or silane that any of our cycles doses is taken only in the pose in which it lands, even where a step makes it on the face. Some have a form that is lower by 0.2 to about 2 eV, so such a step can be far too slow. A larger ligand breaks down only by the one or two routes that a rough search with the learned potential PET-MAD found easiest, and takes H in one order. That choice matters: for one Ru precursor, adding other cycles' carbon fragments cut the growth 7 to 600 times, and the precursor's own deposition thousands of times.", "rates": "Harmonic transition-state theory, on the adsorbates' own modes less a saddle's lowest, with those under 50 cm⁻¹ raised to that, and ideal gases with their full entropy. There's no tunnelling, and equivalent paths count once. Diffusion and a molecule's landing in its adsorbed state are assumed to have no barrier. An atom joins or leaves a solid, with no barrier, as a bare adatom. On a flat face a lone one usually lies well above the solid, so the last ligand may leave more easily at a real step or island. A metal atom can also do so with one of the face's O, as at a kink, and in a further run with one halogen. Either can give etching, which may or may not be real. Where DFT's layers of a compound film's own elements, or of Al or Zn, gather into islands, atoms also pass straight between those and the solids, which can speed etching as well as growth, though a step's values are a lone adatom's. Other atoms first have to leave theirs.", "simulation": "Our own mean-field rate equations, with 15 sites a nm² and nothing fitted to measurements, ran from the clean face for up to 100 cycles. Residues can go on building up for thousands, so even a growth that isn't marked as still changing may later fall, or stop. By-products never return, one with a metal, Si or B but no C or H leaves no faster than its vapour pressure in that functional allows (where it isn't also a reactant, and the calculated solids and 100 Pa of O2 can make it up; RPBE's is often many powers of ten above the others', and can give false etching), and the face keeps its structure. In a cycle, residues stay on top and block the face, and a solid that their chemical potentials favour is only noted. The precursor was also run by itself, on the steps that all its cycles on this face share, and once more with its metal's carbides, nitrides, oxides and phosphides free to grow and one atomic layer of the film within reach. Any carbon of its own can also become graphite, with no barrier, in a third such run, and in no other. In those three its own O, and its N except on a nitride, are crowded as its other fragments are. No other solid has a surface of its own, so the model can miss the growth of an oxide that ends a real window. The cycles ended sooner only where they repeated exactly, or were very slow to integrate. Any others are marked as still changing if their deposit varied by over 5% plus 0.005 atoms a nm² in the last 30, unless they swing. A swing's mean can depend on the time steps. Si or B that nothing takes up stays adsorbed, so its dose limits itself by assumption. Bare foreign adatoms that are under 1e-20 a site name no solid, unless the face also holds islands of them, or bare carbon chains.", "crowding": "A fragment's binding weakens as in DFT's layers of it, or of one with the same two or more atoms other than H, and steeply beyond the densest, which a small cell can make too sharp for a large ligand. Any other, and NH3, is raised by the layer's spreading pressure times its van der Waals footprint, and if it's volatile by at most its binding. Any attraction in DFT's layers is left out, unless single atoms gather into islands. A gas with a calculated vapour pressure counts as volatile above 1e-4 Pa, a sharp switch that can itself start or stop the growth. Only this cycle's own layers lend their curves, so another cycle on this face may crowd the same fragment differently. A molecule that may lie on top of the layer takes almost no room, so one that evaporates slowly can pile up past a layer. A metal complex's saddle is raised as its reactants are, and any other by the mean of its two sides. There are no hydrogen bonds between unlike species, so NH3 and H2O are hindered too much. In 5678 of our rev-vdW-DF2 calculations of a fragment or a saddle in a layer of another, made after this rule was chosen, the mean rise was 0.52 eV, and 0.80 eV by this rule, whose mean error was 0.50 eV (77% of the rises' mean size). 40% of those layers were of O, CO, Cl or F, and 75% on pure metals. A full layer can jam, since a step's products need their whole size in it, which can give a false lack of growth. Growth can be very sensitive to those sizes: making one residue 7% smaller cut one cycle's a hundredfold, and giving fragments that differ only in H their own sizes, in place of one, moved some onsets by over 200 K, in several functionals alike. The model also assumes that H crowds only H, that bare metal atoms crowd only each other, that a co-reactant's own O, N, halogen, Si, B, Al or Zn species crowd only each other (but for O beside a halide or oxide precursor), and that all the rest crowd each other. In DFT's layers those groups do crowd each other. The assumption stands in for a real layer's defects and for reactions on top of it, so the groups' amounts can add up to more than a real face holds. One further run has a single group. Where a layer was calculated in two cells, and its lone fragment binds more strongly in the wider one than in the narrower, that gain is left out, as is any smaller repulsion."}, "checks_against_measurements": ["This model missed our pass mark against published processes (70% of each outcome right, and temperatures within 50 K, better than guessing their median and 75% in order). So did an earlier version, whose cases guided its changes. It ran at its own doses, on flat faces, and is fitted to no case, but wasn't built blind to any. Growth counted, self-limited or not, at any temperature that the paper tried, unless one foreign solid stayed favoured. The figures are rev-vdW-DF2's. Its new cases are too few for a pass. Of 6 processes that grew the metal, it grew it in 3, but all of those are just old cases with one more dose. In 6 that grew an oxide or a nitride, it grew no metal, but nothing else either. For 7 precursors, its temperatures of decomposition were a mean 219 K from the published ones (42% of the absolute temperature; +162 K with its sign), or 120 K (23%; +40 K) if their carbon can become graphite, against 85 K for guessing their median. Many of the published ones are only upper bounds, and one is disputed. On the old cases, which are no test of the changes, it grew the metal in 19 of the 24 that did (RPBE in 4, and rev-vdW-DF2 in 2 if every adsorbate crowds every other), and wrongly in 3 of the 11 that didn't. It was off by 78 K (16%; +58 K) in 18 lowest reported temperatures of growth, against 47 K for guessing, and by 267 K (50%; +255 K) in 8 of decomposition, or 126 K (24%; +37 K) with graphite, against 86 K. Temperatures outside 50 to 650 °C count as those ends, and without graphite 9 of the 15 precursors didn't decompose below 650 °C. Most of the processes that grew the metal burn the ligands of Ru, Rh or Ir, and none confirms the model's growth from a chloride, or of a silicide or an aluminide.", "The model also missed our pass mark on published processes for Co, Cu, Ni, Pt, W and four nitrides, with no silicide or aluminide among them. They were listed beforehand, but the model was then changed after runs on closely related cycles, and a few weren't calculated. In rev-vdW-DF2 it grew the metal in 13 of 15 that did (7 if every adsorbate crowds every other, and 4 in RPBE), though two of those were only a Cu precursor's own decomposition. The count stayed at 13 until more of nitrogen's steps were added, which made it 14, but that came after these results had been seen, so the gain is no test. It grew the metal in just 2 of 12 more that had been set aside as poorer tests. It grew a conducting nitride in 2 of 10 that did, and only from 450 °C. Of 28 that gave an oxide, another nitride or nothing, it wrongly grew the conductor in 11 (4 with that crowding), and nothing in 14. With O₂ or O₃ as the only co-reactant, all 12 processes of Co, Cu, Ni and W really gave oxides, but it gave the metal in 7. It was off by a mean 122 K (23% of the absolute temperature; +89 K with its sign) in 11 lowest reported temperatures of growth, most of all on the nitrides, against 79 K for guessing their median. In 11 temperatures of decomposition, many only bounds and none on Cu or Ni, it was off by 264 K (51%; +264 K), or 135 K (26%; +84 K) with graphite, against 66 K. Those figures count as 650 °C the 2 that didn't grow below that, and the 7 that didn't decompose (1 with graphite).", "Against the tabulated enthalpies of 26 whole reactions of 12 precursors (halides, carbonyls and RuO₄), for each molecule of precursor, the mean absolute error was 1.57 eV (47% of the mean size) in rev-vdW-DF2, 1.59 (47%) in r²SCAN+rVV10, 1.94 (57%) in optB88-vdW and 1.76 (52%) in RPBE. Every one was too far uphill in every method, so the methods' spread doesn't show this error. VASP repeated three of them in all but RPBE, and was a further 0.05 to 0.36 eV uphill (2% to 13% of the error). In rev-vdW-DF2, 93 differences between them of over 0.3 eV (5.1 on average) were 15% off, and 95% had the right sign. So rev-vdW-DF2 missed our pass mark (0.5 eV and 15%). For 3 that burn two precursors' ligands, the mean absolute error was 5.53 eV (8.9% of the mean size) in rev-vdW-DF2, 4.46 (7.1%) in r²SCAN+rVV10, 5.67 (9.1%) in optB88-vdW and 4.88 (7.8%) in RPBE. So rev-vdW-DF2 missed our pass mark (the same).", "Against 15 barriers of small molecules on Ru, Rh, Ir and NiAl, derived from measurements (three are those of functionals that match molecular beams, one of them RPBE), the mean absolute error was 0.41 eV (46% of the mean size) in rev-vdW-DF2, 0.50 (55%) in r²SCAN+rVV10, 0.35 (39%) in optB88-vdW and 0.16 (18%) in RPBE. On average rev-vdW-DF2 put the 7 from the gas 0.56 eV (77%) too low, the 5 splittings on the surface 0.29 eV (31%) too low and the 3 recombinations 0.28 eV (22%) too high. In rev-vdW-DF2, 29 differences between them of over 0.2 eV (0.87 on average) were 58% off, and 86% had the right sign. So rev-vdW-DF2 missed our pass mark (0.2 eV and 25%, with differences under 50% off and 85% right in sign). RPBE met it. Trends between faces are barely tested. No measured case had a halogen, a precursor or a large ligand, or was on Mo or a silicide.", "Against 9 binding energies of H, O and small molecules on Ru, Rh and Ir, derived from measurements, the mean absolute error was 0.33 eV (29% of the mean size) in rev-vdW-DF2, 0.49 (43%) in r²SCAN+rVV10, 0.33 (29%) in optB88-vdW and 0.29 (25%) in RPBE. In rev-vdW-DF2, all of them were too strong. RPBE's error is mostly that of NH₃ and two alkanes, which it binds too weakly or not at all. In rev-vdW-DF2, 7 differences between them of over 0.2 eV (0.61 on average) were 25% off, and 100% had the right sign. So rev-vdW-DF2 missed our pass mark (0.2 eV and 25%, with differences under 50% off and 85% right in sign). Trends between faces are barely tested. No measured case had a halogen, a precursor or a large ligand, or was on Mo or a compound."], "this_network": {"fragments": 80, "steps": {"with a saddle": 100, "with no saddle on their lowest proposed path": 6, "with an estimated top": 6, "dropped, since a fragment of theirs falls apart by itself": 2}, "layers": 14}, "how_steps_are_given": "Each functional's list is the reaction energy and the barrier (electronic, in eV), and log10 of the rate constant per second at 200, 300 and 400 °C. All are for the bare face, and count from reactants that lie apart, so crowding changes them. A rate is the constant times each reactant's coverage, and a landing's is for one site at its dose's pressure. The bonds and the prefactor are rev-vdW-DF2's, and the prefactor goes with the electronic barrier at 300 °C. The lists of fastest steps rank only scissions, chosen transfers and desorption, and not additions or most other reverse steps, which may be faster.", "cycle": {"simulation": "rev-vdW-DF2's at 400 °C", "outcome": "no growth of Ru, with solid Ru2Si3 favoured", "route": "A closed route for one unit of film, which doesn't run at any useful rate. It's pieced together from the commonest steps in any of that simulation's cycles, with a preference for taking up a co-reactant and for ordinary by-products.", "net": {"reaction": "Ru(acac)2(CO)2(g) + 1/2 Si2H6(g) → Ru(s) + SiH3OC(CH3)(CHC(CH3)(O))(g) + 7/2 CHCOH(g) + 1/4 O2(g)", "electronic energy, and free energy at 200, 300 and 400 °C with each gas at 1 bar, in eV": {"rev-vdW-DF2": [11.14, 8.02, 7.44, 6.85], "r²SCAN+rVV10": [11.77, 8.66, 8.07, 7.49], "optB88-vdW": [11.35, 8.23, 7.65, 7.07], "RPBE": [10.6, 7.49, 6.9, 6.32]}, "agreement": "The functionals agree on the sign at 300 °C, where they differ by up to 1.17 eV, or 16% of its mean size.", "by_other_methods": {"about": "Enthalpy at 298 K, partly from measurement. The gases and the solid's free atoms are in each method, in Gaussians, with rev-vdW-DF2's vibrations. The atoms condense by their elements' measured enthalpies of sublimation (CRC Handbook, 2000), and a compound forms from its elements in rev-vdW-DF2. It has no spin–orbit coupling, whose lowering of a heavy atom would put deposition further downhill. No rate or simulation uses it. Against the tabulated enthalpies of 12 reductions of gaseous halides and oxides by H₂, the mean absolute error was 0.46 eV (20% of the mean size) in ωB97M-V, 0.55 (23%) in ωB97M(2) and 0.35 (15%) in CCSD(T). So ωB97M-V missed our pass mark (0.5 eV and 15%). On the 26 reactions by which the slabs' methods were checked, the mean absolute error was 0.72 eV (21% of the mean size) in ωB97M-V, 0.85 (25%) in ωB97M(2) and 0.32 (9.4%) in CCSD(T). On the 3 that burn ligands, the mean absolute error was 1.68 eV (2.7% of the mean size) in ωB97M-V, 1.68 (2.7%) in ωB97M(2) and 0.32 (2.1%) in CCSD(T) (on the 1 that gave a value). No scored case had Rh or Ir.", "enthalpy_at_25_°C_eV": {"CCSD(T)": 10.46, "ωB97M-V": 10.04, "ωB97M(2)": 10.89}}}, "doses": [{"dose": "Ru(acac)2(CO)2", "sum": "Ru(acac)2(CO)2(g) + 3 CHCC* + Si* → Ru(s) + SiH3OC(CH3)(CHC(CH3)(O))(g) + 7/2 CHCOH(g) + 1/4 O2(g) + 9/2 C2*", "steps": [{"step": "Ru(acac)2(CO)2(g) → Ru(acac)2(CO)2*", "rev-vdW-DF2": [-4.57, 0.0, 3.6, 3.6, 3.6], "r²SCAN+rVV10": [-5.49, 0.0, 3.6, 3.6, 3.6], "optB88-vdW": [-4.29, 0.0, 3.6, 3.6, 3.6], "RPBE": [-0.22, 0.0, -1.7, -2.4, -2.8]}, {"step": "Ru(acac)2(CO)2* → Ru(acac)(CO)2* + acac*", "rev-vdW-DF2": [-1.28, 0.17, 10.9, 11.3, 11.5], "r²SCAN+rVV10": [-1.23, 0.25, 10.1, 10.6, 10.9], "optB88-vdW": [-1.22, 0.15, 11.2, 11.5, 11.7], "RPBE": [-1.61, 0.06, 12.1, 12.2, 12.3], "bonds_at_the_saddle": "Ru–O 2.54 Å", "log10_prefactor": 12.8}, {"step": "Ru(acac)(CO)2* → Ru(acac)(CO)* + CO*", "note": "Its top isn't a converged saddle, but is held where a learned potential's was.", "rev-vdW-DF2": [-0.48, 0.05, 12.3, 12.4, 12.5], "r²SCAN+rVV10": [-0.54, 0.05, 12.3, 12.4, 12.4], "optB88-vdW": [-0.27, 0.06, 12.1, 12.3, 12.3], "RPBE": [-0.16, 0.03, 12.5, 12.6, 12.6], "log10_prefactor": 12.8}, {"step": "Ru(acac)(CO)* → Ru(acac)* + CO*", "rev-vdW-DF2": [0.08, 0.5, 7.9, 8.8, 9.5], "r²SCAN+rVV10": [0.18, 0.57, 7.1, 8.2, 8.9], "optB88-vdW": [0.0, 0.46, 8.3, 9.1, 9.7], "RPBE": [-0.01, 0.43, 8.6, 9.4, 10.0], "bonds_at_the_saddle": "Ru–O 2.93 Å", "log10_prefactor": 13.2}, {"step": "Ru(acac)* → Ru(CH3C(O)CHC(CH2)O)* + H*", "rev-vdW-DF2": [-0.56, 0.2, 11.9, 12.1, 12.2], "r²SCAN+rVV10": [-0.67, 0.14, 12.6, 12.7, 12.7], "optB88-vdW": [-0.4, 0.34, 10.5, 10.9, 11.2], "RPBE": [-0.41, 0.31, 10.8, 11.1, 11.4], "bonds_at_the_saddle": "C–H 1.49 Å", "log10_prefactor": 13.9}, {"step": "Ru(CH3C(O)CHC(CH2)O)* → Ru* + CH3C(O)CHC(CH2)O*", "rev-vdW-DF2": [-0.29, 0.74, 5.7, 7.0, 7.9], "r²SCAN+rVV10": [-0.27, 0.74, 5.7, 7.0, 7.9], "optB88-vdW": [-0.32, 0.74, 5.8, 7.1, 8.0], "RPBE": [-0.18, 0.8, 5.1, 6.5, 7.5], "bonds_at_the_saddle": "Ru–O 2.81 Å", "log10_prefactor": 13.5}, {"step": "CH3C(O)CHC(CH2)O* → CH2C(O)CHC(CH2)O* + H*", "rev-vdW-DF2": [-0.51, 0.26, 11.1, 11.4, 11.6], "r²SCAN+rVV10": [-0.65, 0.2, 11.8, 12.0, 12.1], "optB88-vdW": [-0.42, 0.36, 10.1, 10.6, 10.9], "RPBE": [-0.29, 0.44, 9.2, 9.8, 10.3], "bonds_at_the_saddle": "C–H 1.43 Å", "log10_prefactor": 13.7}, {"step": "CH2C(O)CHC(CH2)O* → CH2C(O)CHC(CH)O* + H*", "rev-vdW-DF2": [0.13, 0.85, 5.8, 7.1, 8.1], "r²SCAN+rVV10": [0.07, 0.87, 5.7, 7.0, 8.0], "optB88-vdW": [0.28, 0.98, 4.5, 6.0, 7.1], "RPBE": [0.34, 1.03, 3.9, 5.5, 6.7], "bonds_at_the_saddle": "C–H 1.60 Å", "log10_prefactor": 14.6}, {"step": "CH2C(O)CHC(CH)O* → CH2C(O)CHC(C)O* + H*", "rev-vdW-DF2": [-0.41, 0.46, 9.4, 10.2, 10.7], "r²SCAN+rVV10": [-0.53, 0.46, 9.4, 10.1, 10.6], "optB88-vdW": [-0.31, 0.49, 9.1, 9.9, 10.4], "RPBE": [-0.37, 0.21, 12.1, 12.3, 12.5], "bonds_at_the_saddle": "C–H 1.53 Å", "log10_prefactor": 14.2}, {"step": "CH2C(O)CHC(C)O* → CH2C(CH)O* + CCO*", "times": "1/2", "rev-vdW-DF2": [0.07, 1.1, 3.1, 5.1, 6.5], "r²SCAN+rVV10": [0.18, 1.29, 1.1, 3.4, 5.1], "optB88-vdW": [-0.02, 1.06, 3.5, 5.4, 6.8], "RPBE": [-0.39, 0.83, 6.0, 7.5, 8.6], "bonds_at_the_saddle": "C–C 2.11 Å", "log10_prefactor": 14.8}, {"step": "CH2C(O)CHC(C)O* → CH2C(O)CHCC* + O*", "times": "1/2", "rev-vdW-DF2": [-0.74, 0.97, 3.7, 5.5, 6.7], "r²SCAN+rVV10": [-0.77, 1.1, 2.4, 4.4, 5.8], "optB88-vdW": [-0.76, 0.93, 4.1, 5.8, 7.0], "RPBE": [-0.86, 1.0, 3.4, 5.2, 6.5], "bonds_at_the_saddle": "C–O 2.01 Å", "log10_prefactor": 14.0}, {"step": "CH2C(O)CHCC* → CCCHCO* + CH2*", "times": "1/2", "rev-vdW-DF2": [0.11, 0.98, 3.8, 5.5, 6.7], "r²SCAN+rVV10": [0.08, 1.06, 3.0, 4.8, 6.1], "optB88-vdW": [0.2, 1.07, 2.9, 4.7, 6.0], "RPBE": [0.09, 1.04, 3.2, 4.9, 6.2], "bonds_at_the_saddle": "C–C 2.00 Å", "log10_prefactor": 14.1}, {"step": "CH2C(CH)O* → CH2C(C)O* + H*", "times": "1/2", "rev-vdW-DF2": [-0.49, 0.4, 10.2, 10.8, 11.2], "r²SCAN+rVV10": [-0.64, 0.34, 10.8, 11.3, 11.6], "optB88-vdW": [-0.34, 0.51, 9.0, 9.8, 10.3], "RPBE": [-0.38, 0.38, 10.4, 11.0, 11.4], "bonds_at_the_saddle": "C–H 1.48 Å", "log10_prefactor": 14.3}, {"step": "CH2C(C)O* → CCO* + CH2*", "times": "1/2", "rev-vdW-DF2": [-0.26, 0.67, 7.8, 9.0, 9.8], "r²SCAN+rVV10": [-0.2, 0.8, 6.5, 7.8, 8.8], "optB88-vdW": [-0.26, 0.69, 7.6, 8.8, 9.6], "RPBE": [-0.56, 0.44, 10.3, 11.0, 11.5], "bonds_at_the_saddle": "C–C 1.96 Å", "log10_prefactor": 14.9}, {"step": "CCCHCO* → CHCC* + CO*", "times": "1/2", "rev-vdW-DF2": [-0.77, 0.53, 8.4, 9.4, 10.1], "r²SCAN+rVV10": [-0.79, 0.61, 7.6, 8.7, 9.5], "optB88-vdW": [-0.7, 0.54, 8.4, 9.4, 10.0], "RPBE": [-0.86, 0.27, 11.2, 11.7, 12.0], "bonds_at_the_saddle": "C–C 1.58 Å", "log10_prefactor": 14.1}, {"step": "CHCC* → CHC* + C*", "times": "7/2", "rev-vdW-DF2": [-0.85, 0.91, 3.7, 5.3, 6.5], "r²SCAN+rVV10": [-0.99, 0.87, 4.2, 5.7, 6.8], "optB88-vdW": [-0.73, 1.04, 2.4, 4.3, 5.6], "RPBE": [-0.79, 0.96, 3.2, 4.9, 6.1], "bonds_at_the_saddle": "C–C 1.82 Å", "log10_prefactor": 13.4}, {"step": "CHC* → C2* + H*", "times": "7/2", "rev-vdW-DF2": [0.4, 1.44, -0.4, 2.0, 3.7], "r²SCAN+rVV10": [0.31, 1.44, -0.4, 2.0, 3.7], "optB88-vdW": [0.47, 1.51, -1.2, 1.3, 3.1], "RPBE": [0.49, 1.49, -1.0, 1.5, 3.3], "bonds_at_the_saddle": "C–H 1.46 Å", "log10_prefactor": 14.6}, {"step": "CH2* → CH* + H*", "rev-vdW-DF2": [-0.92, 0.11, 12.5, 12.6, 12.7], "r²SCAN+rVV10": [-1.02, 0.1, 12.6, 12.7, 12.8], "optB88-vdW": [-0.86, 0.16, 12.0, 12.2, 12.3], "RPBE": [-0.84, 0.17, 11.9, 12.1, 12.2], "bonds_at_the_saddle": "C–H 1.45 Å", "log10_prefactor": 13.6}, {"step": "CH* → C* + H*", "rev-vdW-DF2": [-0.12, 0.9, 5.1, 6.6, 7.6], "r²SCAN+rVV10": [-0.23, 0.88, 5.3, 6.8, 7.8], "optB88-vdW": [-0.03, 1.01, 4.0, 5.7, 6.8], "RPBE": [-0.03, 0.97, 4.4, 6.0, 7.1], "bonds_at_the_saddle": "C–H 1.47 Å", "log10_prefactor": 14.5}, {"step": "CO* + C* → CCO*", "times": "5/2", "rev-vdW-DF2": [0.98, 1.47, -2.6, 0.1, 2.0], "r²SCAN+rVV10": [1.14, 1.59, -3.9, -0.9, 1.2], "optB88-vdW": [0.84, 1.46, -2.5, 0.2, 2.1], "RPBE": [0.78, 1.37, -1.5, 1.0, 2.8], "bonds_at_the_saddle": "C–C 1.67 Å", "log10_prefactor": 13.0}, {"step": "CCO* + H* → CCOH*", "times": "7/2", "rev-vdW-DF2": [0.66, 1.7, -4.6, -1.6, 0.5], "r²SCAN+rVV10": [0.7, 1.79, -5.7, -2.5, -0.2], "optB88-vdW": [0.7, 1.78, -5.5, -2.3, -0.1], "RPBE": [0.74, 1.9, -6.8, -3.4, -1.0], "bonds_at_the_saddle": "O–H 1.35 Å", "log10_prefactor": 13.3}, {"step": "CCOH* + H* → CHCOH*", "times": "7/2", "rev-vdW-DF2": [0.17, 0.84, 4.3, 5.9, 7.0], "r²SCAN+rVV10": [0.29, 0.92, 3.5, 5.2, 6.4], "optB88-vdW": [0.04, 0.82, 4.5, 6.1, 7.1], "RPBE": [0.13, 0.83, 4.4, 6.0, 7.1], "bonds_at_the_saddle": "C–H 1.52 Å", "log10_prefactor": 13.3}, {"step": "CHCOH* → CHCOH(g)", "times": "7/2", "rev-vdW-DF2": [3.97, 3.97, -23.9, -16.6, -11.6], "r²SCAN+rVV10": [4.24, 4.24, -26.8, -19.0, -13.6], "optB88-vdW": [3.86, 3.86, -22.7, -15.7, -10.7], "RPBE": [3.06, 3.06, -14.2, -8.6, -4.7], "log10_prefactor": 18.3}, {"step": "Si* + H* → SiH*", "rev-vdW-DF2": [0.35, 0.86, 4.2, 5.8, 6.9], "r²SCAN+rVV10": [0.42, 0.92, 3.6, 5.3, 6.5], "optB88-vdW": [0.27, 0.81, 4.7, 6.2, 7.3], "RPBE": [0.23, 0.8, 4.8, 6.3, 7.4], "bonds_at_the_saddle": "Si–H 1.56 Å", "log10_prefactor": 13.3}, {"step": "SiH* + H* → SiH2*", "rev-vdW-DF2": [0.87, 0.92, 3.9, 5.6, 6.9], "r²SCAN+rVV10": [0.93, 0.99, 3.2, 5.0, 6.3], "optB88-vdW": [0.81, 0.85, 4.5, 6.1, 7.3], "RPBE": [0.82, 0.87, 4.4, 6.0, 7.2], "bonds_at_the_saddle": "Si–H 2.37 Å", "log10_prefactor": 13.7}, {"step": "acac* + SiH2* → SiH2OC(CH3)(CHC(CH3)(O))*", "rev-vdW-DF2": [0.7, 0.79, 4.8, 6.3, 7.4], "r²SCAN+rVV10": [0.81, 0.9, 3.5, 5.3, 6.5], "optB88-vdW": [0.59, 0.71, 5.6, 7.0, 8.0], "RPBE": [0.62, 0.69, 5.7, 7.1, 8.1], "bonds_at_the_saddle": "O–Si 2.28 Å", "log10_prefactor": 13.2}, {"step": "SiH2OC(CH3)(CHC(CH3)(O))* + H* → SiH3OC(CH3)(CHC(CH3)(O))*, with no saddle by assumption", "note": "Many starts of SiH3OC(CH3)(CHC(CH3)(O))* fell apart as they relaxed on the learned potential PET-MAD, so the simulation lets it split and rejoin with no saddle, beside any path that has one. DFT didn't test that.", "reaction_energy_eV": {"rev-vdW-DF2": 3.21, "r²SCAN+rVV10": 3.65, "optB88-vdW": 2.86, "RPBE": 1.88}}, {"step": "SiH3OC(CH3)(CHC(CH3)(O))* → SiH3OC(CH3)(CHC(CH3)(O))(g)", "rev-vdW-DF2": [1.14, 1.14, 5.8, 7.8, 9.2], "r²SCAN+rVV10": [1.37, 1.37, 3.4, 5.9, 7.6], "optB88-vdW": [1.21, 1.21, 5.1, 7.3, 8.7], "RPBE": [0.16, 0.16, 13.0, 13.1, 13.1], "log10_prefactor": 17.9}, {"step": "2 C* → C2*", "rev-vdW-DF2": [1.58, 2.15, -9.7, -5.7, -2.9], "r²SCAN+rVV10": [1.73, 2.28, -11.1, -6.9, -3.9], "optB88-vdW": [1.46, 2.12, -9.3, -5.4, -2.7], "RPBE": [1.48, 2.11, -9.3, -5.4, -2.6], "bonds_at_the_saddle": "C–C 1.90 Å", "log10_prefactor": 13.2}, {"step": "2 O* → O2*, with no saddle by assumption", "times": "1/4", "note": "Many starts of O2* fell apart as they relaxed on the learned potential PET-MAD, so the simulation lets it split and rejoin with no saddle, beside any path that has one. DFT didn't test that.", "reaction_energy_eV": {"rev-vdW-DF2": 3.86, "r²SCAN+rVV10": 4.11, "optB88-vdW": 3.81, "RPBE": 3.61}}, {"step": "O2* → O2(g)", "times": "1/4", "rev-vdW-DF2": [2.42, 2.42, -9.1, -4.7, -1.7], "r²SCAN+rVV10": [2.37, 2.37, -8.6, -4.3, -1.3], "optB88-vdW": [2.47, 2.47, -9.6, -5.1, -2.0], "RPBE": [1.76, 1.76, -2.1, 1.1, 3.3], "log10_prefactor": 16.6}, {"step": "Ru* → Ru(s)", "reaction_energy_eV": {"rev-vdW-DF2": -0.82, "r²SCAN+rVV10": -0.86, "optB88-vdW": -0.75, "RPBE": -0.7}}]}, {"dose": "Si2H6", "sum": "1/2 Si2H6(g) + 9/2 C2* → 3 CHCC* + Si*", "steps": [{"step": "Si2H6(g) → SiHSiH* + 4 H*", "times": "1/2", "note": "No minimum was found for Si2H6*, whose pieces stand for it.", "rev-vdW-DF2": [-7.55, 0.0, 5.0, 5.0, 4.9], "r²SCAN+rVV10": [-8.48, 0.0, 5.0, 5.0, 4.9], "optB88-vdW": [-6.96, 0.0, 5.0, 5.0, 4.9], "RPBE": [-6.14, 0.0, 5.0, 5.0, 4.9]}, {"step": "SiHSiH* → 2 SiH*", "times": "1/2", "rev-vdW-DF2": [-0.05, 0.72, 5.2, 6.5, 7.5], "r²SCAN+rVV10": [-0.04, 0.79, 4.5, 5.9, 7.0], "optB88-vdW": [-0.07, 0.69, 5.5, 6.8, 7.7], "RPBE": [-0.03, 0.74, 5.0, 6.4, 7.3], "bonds_at_the_saddle": "Si–Si 3.05 Å", "log10_prefactor": 12.8}, {"step": "C2* → 2 C*", "times": "3/2", "rev-vdW-DF2": [-1.58, 0.57, 7.1, 8.2, 8.9], "r²SCAN+rVV10": [-1.73, 0.56, 7.3, 8.3, 9.0], "optB88-vdW": [-1.46, 0.65, 6.3, 7.5, 8.3], "RPBE": [-1.48, 0.63, 6.5, 7.7, 8.5], "bonds_at_the_saddle": "C–C 1.90 Å", "log10_prefactor": 13.2}, {"step": "SiH* → Si* + H*", "rev-vdW-DF2": [-0.35, 0.51, 8.1, 9.0, 9.6], "r²SCAN+rVV10": [-0.42, 0.5, 8.1, 9.0, 9.6], "optB88-vdW": [-0.27, 0.54, 7.7, 8.7, 9.3], "RPBE": [-0.23, 0.57, 7.4, 8.4, 9.1], "bonds_at_the_saddle": "Si–H 1.56 Å", "log10_prefactor": 13.4}, {"step": "C2* + H* → CHC*", "times": "3", "rev-vdW-DF2": [-0.4, 1.03, 2.8, 4.6, 6.0], "r²SCAN+rVV10": [-0.31, 1.13, 1.7, 3.8, 5.3], "optB88-vdW": [-0.47, 1.04, 2.6, 4.5, 5.9], "RPBE": [-0.49, 1.01, 3.0, 4.9, 6.2], "bonds_at_the_saddle": "C–H 1.46 Å", "log10_prefactor": 13.7}, {"step": "CHC* + C* → CHCC*", "times": "3", "rev-vdW-DF2": [0.85, 1.76, -5.8, -2.5, -0.2], "r²SCAN+rVV10": [0.99, 1.86, -6.8, -3.3, -0.9], "optB88-vdW": [0.73, 1.76, -5.8, -2.5, -0.2], "RPBE": [0.79, 1.75, -5.6, -2.3, -0.1], "bonds_at_the_saddle": "C–C 1.82 Å", "log10_prefactor": 13.0}]}]}, "competing_reactions": {"fastest_steps_of_each_reactant_and_ligand": {"Ru(acac)2(CO)2*": [{"step": "Ru(acac)2(CO)2* → Ru(CH3C(O)CHC(CH2)O)(acac)(CO)2* + H*", "rev-vdW-DF2": [-0.89, 0.1, 12.3, 12.3, 12.4], "r²SCAN+rVV10": [-0.92, 0.11, 12.1, 12.2, 12.3], "optB88-vdW": [-0.88, 0.13, 11.9, 12.0, 12.1], "RPBE": [-1.42, 0.16, 11.6, 11.8, 11.9], "bonds_at_the_saddle": "C–H 1.45 Å", "log10_prefactor": 13.2}, {"step": "Ru(acac)2(CO)2* → Ru(acac)2(CO)* + CO*", "rev-vdW-DF2": [-0.97, 0.15, 11.3, 11.7, 12.0], "r²SCAN+rVV10": [-0.94, 0.17, 11.0, 11.5, 11.8], "optB88-vdW": [-0.93, 0.08, 12.1, 12.3, 12.5], "RPBE": [-1.01, 0.06, 12.2, 12.4, 12.6], "bonds_at_the_saddle": "Ru–C 2.79 Å", "log10_prefactor": 13.0}, {"step": "Ru(acac)2(CO)2* → Ru(acac)(CO)2* + acac*", "values": "as above"}, {"step": "Ru(acac)2(CO)2* → Ru(acac)2(CO)2(g)", "rev-vdW-DF2": [4.57, 4.57, -27.9, -19.1, -13.0], "r²SCAN+rVV10": [5.49, 5.49, -37.8, -27.3, -19.9], "optB88-vdW": [4.29, 4.29, -25.0, -16.7, -11.0], "RPBE": [0.22, 0.22, 13.0, 13.1, 13.1], "log10_prefactor": 21.0}], "acac*": [{"step": "acac* → CH3C(O)CHC(CH2)O* + H*", "rev-vdW-DF2": [-0.56, 0.14, 12.3, 12.4, 12.5], "r²SCAN+rVV10": [-0.64, 0.14, 12.3, 12.4, 12.5], "optB88-vdW": [-0.55, 0.17, 11.9, 12.1, 12.3], "RPBE": [-0.52, 0.17, 12.0, 12.2, 12.3], "bonds_at_the_saddle": "C–H 1.50 Å", "log10_prefactor": 13.7}], "CO*": [{"step": "CO* → C* + O*", "rev-vdW-DF2": [-0.78, 1.51, -3.3, -0.5, 1.4], "r²SCAN+rVV10": [-0.95, 1.5, -3.2, -0.5, 1.4], "optB88-vdW": [-0.69, 1.59, -4.1, -1.3, 0.8], "RPBE": [-0.52, 1.73, -5.6, -2.5, -0.3], "bonds_at_the_saddle": "C–O 1.76 Å", "log10_prefactor": 12.7}, {"step": "CO* → CO(g)", "rev-vdW-DF2": [2.19, 2.19, -6.9, -2.9, -0.2], "r²SCAN+rVV10": [2.37, 2.37, -8.8, -4.5, -1.5], "optB88-vdW": [2.07, 2.07, -5.6, -1.8, 0.7], "RPBE": [1.63, 1.63, -0.9, 2.0, 4.0], "log10_prefactor": 16.3}]}, "the_precursor_alone": {"about": "One dose and purge of the precursor on the clean face at 400 °C, in rev-vdW-DF2's simulation.", "gases_given_off_less_taken_up_per_nm2": {"H2(g)": 16, "CO(g)": 15, "Ru(acac)2(CO)2(g)": -2.6, "CO2(g)": 0.17}, "left_on_each_nm2": {"CHCC*": 4.9, "C2*": 0.35, "C*": 0.14}, "one_of_its_routes": "Ru(acac)2(CO)2(g) → Ru(s) + 2 CHCC* + 6 CO(g) + 6 H2(g)", "steps": [{"step": "Ru(acac)2(CO)2(g) → Ru(acac)2(CO)2*", "values": "as above"}, {"step": "Ru(acac)2(CO)2* → Ru(CH3C(O)CHC(CH2)O)(acac)(CO)2* + H*", "values": "as above"}, {"step": "Ru(CH3C(O)CHC(CH2)O)(acac)(CO)2* → Ru(acac)(CO)2* + CH3C(O)CHC(CH2)O*", "rev-vdW-DF2": [-0.96, 0.51, 6.6, 7.5, 8.1], "r²SCAN+rVV10": [-0.94, 0.49, 6.8, 7.6, 8.2], "optB88-vdW": [-0.89, 0.54, 6.2, 7.1, 7.8], "RPBE": [-0.71, 1.13, 0.0, 2.0, 3.4], "bonds_at_the_saddle": "Ru–O 2.64 Å", "log10_prefactor": 11.9}, {"step": "Ru(acac)(CO)2* → Ru(acac)(CO)* + CO*", "values": "as above"}, {"step": "Ru(acac)(CO)* → Ru(acac)* + CO*", "values": "as above"}, {"step": "Ru(acac)* → Ru(CH3C(O)CHC(CH2)O)* + H*", "values": "as above"}, {"step": "Ru(CH3C(O)CHC(CH2)O)* → Ru* + CH3C(O)CHC(CH2)O*", "values": "as above"}, {"step": "CH3C(O)CHC(CH2)O* → CH2C(O)CHC(CH2)O* + H*", "times": "2", "values": "as above"}, {"step": "CH2C(O)CHC(CH2)O* → CH2C(O)CHC(CH)O* + H*", "times": "2", "values": "as above"}, {"step": "CH2C(O)CHC(CH)O* → CH2C(O)CHC(C)O* + H*", "times": "2", "values": "as above"}, {"step": "CH2C(O)CHC(C)O* → CH2C(CH)O* + CCO*", "times": "2", "values": "as above"}, {"step": "CH2C(CH)O* → CH2C(C)O* + H*", "times": "2", "values": "as above"}, {"step": "CH2C(C)O* → CCO* + CH2*", "times": "2", "values": "as above"}, {"step": "CCO* → CO* + C*", "times": "4", "rev-vdW-DF2": [-0.98, 0.49, 8.1, 8.9, 9.5], "r²SCAN+rVV10": [-1.14, 0.44, 8.6, 9.3, 9.8], "optB88-vdW": [-0.84, 0.61, 6.8, 7.8, 8.6], "RPBE": [-0.78, 0.59, 7.0, 8.0, 8.7], "bonds_at_the_saddle": "C–C 1.67 Å", "log10_prefactor": 13.2}, {"step": "CO* → CO(g)", "times": "6", "values": "as above"}, {"step": "CH2* → CH* + H*", "times": "2", "values": "as above"}, {"step": "CH* + C* → CHC*", "times": "2", "rev-vdW-DF2": [1.05, 1.58, -3.8, -0.8, 1.3], "r²SCAN+rVV10": [1.2, 1.72, -5.2, -2.0, 0.2], "optB88-vdW": [0.97, 1.55, -3.5, -0.6, 1.4], "RPBE": [0.96, 1.52, -3.1, -0.3, 1.7], "bonds_at_the_saddle": "C–C 1.92 Å", "log10_prefactor": 13.1}, {"step": "CHC* + C* → CHCC*", "times": "2", "values": "as above"}, {"step": "2 H* → H2*, with no saddle by assumption", "times": "6", "note": "Many starts of H2* fell apart as they relaxed on the learned potential PET-MAD, so the simulation lets it split and rejoin with no saddle, beside any path that has one. DFT didn't test that.", "reaction_energy_eV": {"rev-vdW-DF2": 0.81, "r²SCAN+rVV10": 0.92, "optB88-vdW": 0.74, "RPBE": 0.74}}, {"step": "H2* → H2(g)", "times": "6", "rev-vdW-DF2": [0.53, 0.53, 9.0, 9.9, 10.5], "r²SCAN+rVV10": [0.68, 0.68, 7.4, 8.6, 9.4], "optB88-vdW": [0.47, 0.47, 9.6, 10.4, 10.9], "RPBE": [0.32, 0.32, 11.3, 11.8, 12.1], "log10_prefactor": 14.6}, {"step": "Ru* → Ru(s)", "values": "as above"}]}, "by_thermodynamics": {"about": "Each reactant's most favourable overall reaction by itself or with the film, whatever its rate, among the calculated solids and this network's gases, by rev-vdW-DF2's free energy at 300 °C.", "Ru(acac)2(CO)2": {"reaction": "Ru(acac)2(CO)2(g) → Ru(s) + 11/2 C(s) + 3 CO2(g) + 7/2 CH4(g)", "electronic energy, and free energy at 200, 300 and 400 °C with each gas at 1 bar, in eV": {"rev-vdW-DF2": [-3.04, -6.67, -7.35, -8.02], "r²SCAN+rVV10": [-2.85, -6.47, -7.16, -7.82], "optB88-vdW": [-2.87, -6.49, -7.18, -7.85], "RPBE": [-3.36, -6.99, -7.67, -8.34]}, "agreement": "The functionals agree on the sign at 300 °C, where they differ by up to 0.51 eV, or 7% of its mean size."}, "Si2H6": {"reaction": "2 Ru(s) + Si2H6(g) → 2 RuSi(s) + 3 H2(g)", "electronic energy, and free energy at 200, 300 and 400 °C with each gas at 1 bar, in eV": {"rev-vdW-DF2": [-2.89, -3.89, -4.07, -4.26], "r²SCAN+rVV10": [-3.13, -4.13, -4.31, -4.5], "optB88-vdW": [-2.43, -3.43, -3.61, -3.8], "RPBE": [-2.54, -3.54, -3.72, -3.91]}, "agreement": "The functionals agree on the sign at 300 °C, where they differ by up to 0.70 eV, or 18% of its mean size."}}, "decomposition_in_the_gas": {"method": "Single points in Gaussian bases in our DFT code, on PBE0-D3(BJ) structures, for the single steps that a search with the learned potential OrbMol-v2 found likeliest. Saddles have transition-state theory's rates, and bonds that break without one a ceiling, from rejoining at every collision. The rates are for 10 Pa of the vapour in 100 Pa of N2, and are forward ones alone, so less is lost where the products rejoin. Surfaces, chains and routes of several steps aren't counted, and can be far faster. Against 5 measured rates of silanes' and aluminium alkyls' eliminations at high pressure, the rates were off by a mean factor of 18.1 in ωB97M-V, 19.8 in PBE0-D3(BJ) and 86.0 in r²SCAN-D4. As free-energy barriers, in ωB97M-V, 8 differences between them of over 0.2 eV (0.68 on average) were 29% off, and 100% had the right sign. So ωB97M-V missed our pass mark (tenfold, with differences under 50% off and 85% right in sign). No transition metal's rate was checked, nor the slowing at low pressure. These rates aren't in the simulation.", "Ru(acac)2(CO)2": {"fastest_at_400_°C": "Ru(acac)2(CO)2 → Ru(acac)2(CO) + CO", "log10 of a ceiling on the calculated channels' forward rate per second at 200, 300 and 400 °C": {"ωB97M-V": [0.8, 3.8, 5.8], "PBE0-D3(BJ)": [-1.2, 2.2, 4.5], "r²SCAN-D4": [-3.8, 0.0, 2.6], "ωB97M(2)": [-1.1, 2.2, 4.6], "CCSD(T)": [-0.4, 2.8, 5.1]}}, "Si2H6": {"fastest_at_400_°C": "Si2H6 → SiH4 + SiH2", "doubts": ["Some of these results are doubtful; see the notes after them."], "log10 of the calculated channels' forward rate per second at 200, 300 and 400 °C": {"ωB97M-V": [-7.6, -3.8, -1.2], "PBE0-D3(BJ)": [-9.8, -5.4, -2.5], "r²SCAN-D4": [-9.9, -5.5, -2.6], "ωB97M(2)": [-8.0, -4.1, -1.5], "CCSD(T)": [-8.0, -4.1, -1.5]}, "notes_on_the_results": {"doubts": ["This molecule is one of the check's. At 327 °C and high pressure, ωB97M-V's rate for single molecules is 25 times too fast."]}}}}, "simulated_growth": {"about": "Simulated every 25 °C. Growth is the metal's atoms a nm² in the last cycle, and counts from 0.15. It's unlimited, as in chemical vapour deposition, if it's over 30 or if a dose of the precursor by itself still deposits over a quarter as much after 200 to 1,900 s of it, on the shared steps, which lack any traps or routes that this cycle's add. That deposit may then still be changing, by tenfold or more. What one reactant deposits otherwise is named at about that share, and etching is a net loss of the metal. Such rates assume an endless supply of gas. Self-limited growth needn't be saturated, since the cycle may clear the residues that stop a reactant by itself. A window is where growth is self-limited, the metal's share of the deposit is within 9 at.% of the film's, the precursor doesn't go on depositing with its residues, and no foreign solid is named. One is named only if it's favoured at the end of every dose (in unlimited growth, of the precursor's), among the elements and the incomplete set of compounds, nearly all binary, that were calculated. The face also has to hold over one atom a nm² of each of its foreign elements, even if only in whole ligands, so a solid may be favoured within a window too. Of several, the one that gains most for each of its atoms is named, though another may be more stable. All four functionals put every checked deposition from a halide, a carbonyl or RuO4 too far uphill, by about half of its enthalpy's mean size, so a lack of growth, or etching, may be false even where they agree.", "doubt": "As the precursor lands, a ligand already lets go of much of its hold on the metal, so its binding includes that, and its first barriers aren't those of the whole molecule. Whether a search finds such a form is partly chance, and can make similar precursors' binding differ by over 2 eV. The precursor's carbon has no sink in the model's main runs, so any that stays shuts the face, and limits the growth by assumption. A lack of deposition by the precursor alone, or a window's upper end, is therefore no sign that it's stable. In the other limit, if its carbon can also become graphite with no barrier, which may be too easy, the precursor alone first goes on depositing at 150 °C in rev-vdW-DF2. Only bare C atoms and chains become graphite, so any other fragments can jam the face, and delay that by over 100 K.", "rev-vdW-DF2": {"outcomes": {"50 to 175 °C": "no growth of Ru, with solid SiO2 favoured", "200 to 650 °C": "no growth of Ru, with solid Ru2Si3 favoured"}, "°C": [100, 150, 200, 250, 300, 350, 400], "Ru in a cycle": [0, 0, 0, 0, 0, 0, 0], "Ru from the precursor alone, with no sink for its carbon": [0, 0, 0.011, 0, 0, 0, 0], "Ru from the precursor alone, if its residues can form solids, and its carbon graphite, with no barrier": [0.0051, 1.1, 3.8, 66, 1000, 5700, 28000], "C left in broken ligands by its first dose": [14, 19, 19, 17, 16, 16, 16], "at_400_°C_where_the_cycles_give_no_growth": {"left_on_each_nm2": {"Si*": 20, "CHCC*": 4.2, "C2*": 1.4, "C*": 0.085}}}, "r²SCAN+rVV10": {"outcomes": {"50 to 200 °C": "no growth of Ru, with solid SiO2 favoured", "225 to 400 °C": "no growth of Ru, with solid Ru2Si3 favoured", "425 to 525 °C": "no growth of Ru, with solid SiC favoured", "550 to 650 °C": "no growth of Ru, with solid Ru2Si3 favoured"}, "°C": [100, 150, 200, 250, 300, 350, 400], "Ru in a cycle": [0, 0, 0, 0, 0, 0, 0], "Ru from the precursor alone, with no sink for its carbon": [0, 0, 0, 0, 0, 0, 0], "Ru from the precursor alone, if its residues can form solids, and its carbon graphite, with no barrier": [0, 0.086, 2.6, 11, 190, 2000, 11000], "C left in broken ligands by its first dose": [13, 19, 19, 18, 15, 16, 16], "at_400_°C_where_the_cycles_give_no_growth": {"left_on_each_nm2": {"Si*": 20, "CHCC*": 4.7, "C2*": 0.84, "C*": 0.06}, "most_limiting_step": "The face is still slowly filling with C, of which the doses remove less than they bring."}}, "optB88-vdW": {"outcomes": {"50 to 175 °C": "no growth of Ru, with solid SiO2 favoured", "200 to 650 °C": "no growth of Ru, with solid SiC favoured"}, "°C": [100, 150, 200, 250, 300, 350, 400], "Ru in a cycle": [0, 0, 0, 0, 0, 0, 0], "Ru from the precursor alone, with no sink for its carbon": [0, 0, 0.011, 0, 0, 0, 0], "Ru from the precursor alone, if its residues can form solids, and its carbon graphite, with no barrier": [0.0068, 1.5, 2.7, 20, 570, 2400, 12000], "C left in broken ligands by its first dose": [13, 18, 19, 16, 16, 16, 16], "at_400_°C_where_the_cycles_give_no_growth": {"left_on_each_nm2": {"Si*": 20, "CHCC*": 4.5, "C2*": 1.0, "C*": 0.097}, "most_limiting_step": "The face is still slowly filling with C, of which the doses remove less than they bring."}}, "RPBE": {"outcomes": {"50 °C": "no growth of Ru, with solid SiO2 favoured", "75 to 650 °C": "no growth of Ru, with solid Ru2Si3 favoured"}, "°C": [100, 150, 200, 250, 300, 350, 400], "Ru in a cycle": [0, 0, 0, 0, 0, 0, 0], "Ru from the precursor alone, with no sink for its carbon": [0, 0, 0, 0, 0, 0, 0], "Ru from the precursor alone, if its residues can form solids, and its carbon graphite, with no barrier": [0, 0, 0, 0, 0, 0, 0], "C left in broken ligands by its first dose": [0.86, 0.71, 0.56, 0.35, 0.21, 0.14, 0.094], "at_400_°C_where_the_cycles_give_no_growth": {"left_on_each_nm2": {"Si*": 20, "C*": 1.3}, "most_limiting_step": "The face is still slowly filling with C, of which the doses remove less than they bring."}}, "rev-vdW-DF2, if every adsorbate crowds every other": {"50 to 150 °C": "no growth of Ru, with solid SiO2 favoured", "175 to 225 °C": "no growth of Ru, with solid C favoured", "250 to 650 °C": "no growth of Ru, with solid Ru2Si3 favoured"}}, "one_simulated_cycle": {"about": "Cycle 100 of rev-vdW-DF2's simulation at 400 °C, on each nm². Only the largest amounts are given.", "doses": [{"dose": "Ru(acac)2(CO)2", "gases_given_off_less_taken_up": {}, "left_after_its_purge": {"Si*": 20, "CHCC*": 4.2, "C2*": 1.4, "C*": 0.085}}, {"dose": "Si2H6", "gases_given_off_less_taken_up": {}, "left_after_its_purge": {"Si*": 20, "CHCC*": 4.2, "C2*": 1.4, "C*": 0.085}}]}, "simulated_window_up_to_400_°C": {"rev-vdW-DF2": "none", "r²SCAN+rVV10": "none", "optB88-vdW": "none", "RPBE": "none", "agreement": "No functional has one.", "rev-vdW-DF2, if every adsorbate crowds every other": "none"}}